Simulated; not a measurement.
{"step": "AlH3(N(CH3)3)* → AlH2(N(CH3)3)* + H*", "covered_by": "Cl*, 10 in the cell, or 7.2 a nm²", "face": "Al₃Ta(110)", "about": "Part of a network of reactions for the thermal atomic layer deposition of Al3Ta on itself. The slab was cut from the crystal at rev-vdW-DF2's lattice (a = 3.846, c = 8.550 Å), and is 8.1 Å thick, with its lowest 57% of atoms held and Al outermost. In rev-vdW-DF2 it had the lowest surface energy of 23 endings of 9 low-index faces that aren't polar, each in its smallest cell, at chemical potentials midway between those of the film's equilibria with its two neighbouring solids. In rev-vdW-DF2's tests of this slab with Cl, CO and an adatom, a finer k-mesh than the energies' moved an energy of adsorption by up to 0.01 eV (0.7%), a wider cell (where the site was the same) by 0.01 eV (0.6%), and more held layers by 0.04 eV (2.3%), where the percentages are of those energies' mean size.", "method": "Plane-wave PAW DFT in our DFT code. rev-vdW-DF2 made the structures and vibrations, from starts that learned potentials proposed, and r²SCAN+rVV10, optB88-vdW and RPBE are single points on those structures. optB88-vdW is close kin to rev-vdW-DF2, so their agreement shows little. RPBE has no dispersion, so it binds large fragments too weakly, to the slab and to each other. A star marks what is adsorbed. Energies are electronic, with no zero-point energy unless they say so. PET-MAD ran with D3 dispersion. The slab is Al66Ta18, with its lowest 48 atoms held, in a cell of 1.40 nm² by 27.5 Å, with a dipole correction. Its k-mesh is 2×2 shifted for structures and 3×3 for energies, which are extrapolated from a Gaussian smearing of 0.2 eV. Each energy had a search for lower electronic states. rev-vdW-DF2's also tested for a magnet, and the other methods have spin only where it found one. In a bond or a structure the slab's atoms are marked (s) and the layer's (l), and z is from the slab's highest atom under the layer alone. Atoms count as bonded within 1.22 times the sum of their covalent radii plus 0.1 Å, and hollows of different stacking aren't told apart. Wavenumbers are with the slab held still, so by the reduced mass the stretch of a bond to one of its atoms is too low, by up to about half where that atom is much the lighter. The layer is held still too, so the stretch of a heavy atom's bond to one of its light atoms can be several times too low. The layer's copies are spectators, and whatever the equation names is added to them. Every structure has that same count, which stay whole on the slab but are arranged anew, and its energy is taken against the layer alone, as its own search arranged it, which needn't be the lowest way. What is added can squeeze the spectators into the rest of a small cell, which can cost more than on a wide face at this coverage. Only a metal atom that is added, bare or in a complex, may bond to spectators, and not if one of its ligands is their like. Any other bond to one counts as another species, and so as another step. Whether such a layer would form, or last at a process's temperature, isn't tested here. Each reactant and product is at its lowest found, in a cell of its own with the whole layer. But AlH3(N(CH3)3)* was sought by landing the free molecule, so a lower form may lie behind a barrier. A path may pass through such a form, and the values still count from the given one.", "the_layer_alone_in_rev-vdW-DF2": {"copies_by_their_bonds": {"Cl to 2 Al": 8, "Cl to 1 Al": 1, "Cl to 2 Al and 1 Ta": 1}, "it_rebuilds_the_face": "It moves atoms of the slab by up to about 1.4 Å."}, "search": "The learned potential PET-MAD began 18 scans and 40 guesses with the bonds half made, tried tops in 80 further arrangements of the spectators, and refined the lowest. DFT tried 3 of its lowest paths, and a lower one may exist. Moves between sites, of the spectators too, are taken to be faster than the step.", "known_errors": ["Against 15 barriers of small molecules on Ru, Rh, Ir and NiAl, derived from measurements (three are those of functionals that match molecular beams, one of them RPBE), the mean absolute error was 0.41 eV (46% of the mean size) in rev-vdW-DF2, 0.50 (55%) in r²SCAN+rVV10, 0.35 (39%) in optB88-vdW and 0.16 (18%) in RPBE. On average rev-vdW-DF2 put the 7 from the gas 0.56 eV (77%) too low, the 5 splittings on the surface 0.29 eV (31%) too low and the 3 recombinations 0.28 eV (22%) too high. In rev-vdW-DF2, 29 differences between them of over 0.2 eV (0.87 on average) were 58% off, and 86% had the right sign. So rev-vdW-DF2 missed our pass mark (0.2 eV and 25%, with differences under 50% off and 85% right in sign). RPBE met it. Trends between faces are barely tested. No measured case had a halogen, a precursor or a large ligand, or was on Mo or a silicide.", "In all 26 whole reactions that were checked against tabulated enthalpies (of metal halides, carbonyls and RuO₄), all four methods put the way from the gaseous precursor to the film too far uphill, by a mean 1.6 to 1.9 eV a molecule (47% to 57% of the mean size). Their spread doesn't show this error, and how it's shared among the steps is unknown.", "That check is of clean faces. Among spectators only two values were checked, water's binding among O on Ru and CO's barrier to burning among O on Rh (with 0.44 of a layer, against the measured 0.5), and the mean absolute error was 0.18 eV (20% of the mean size) in rev-vdW-DF2, 0.33 (37%) in r²SCAN+rVV10, 0.18 (21%) in optB88-vdW and 0.27 (30%) in RPBE. These are too few for a pass.", "A lower arrangement may exist. A fragment that is no step's reactant has seldom had such a start.", "Of 161 random states and tops on covered faces, a search twice as long from another seed found one lower by over 0.1 eV for 29 (18%), by 1.12 eV at most, and only a higher one for 25. It found one for 1 of the 2 that had none.", "In 14 random cases with no spin in the narrower cells, VASP's r²SCAN+rVV10 gave the saddles' heights over their two ends within 0.008 eV of this program's on average (1.0% of their mean size), and 0.04 eV at worst."], "outcome": "The top is a saddle that was converged on DFT's forces, with a negative curvature along its mode. DFT relaxations from its two sides gave the structures before and after it. Those could stop at 0.05 eV/Å, so either may be a shelf and no true minimum.", "top_above_the_reactants_eV": {"covered": {"rev-vdW-DF2": 0.08, "r²SCAN+rVV10": 0.16, "optB88-vdW": 0.08, "RPBE": 0.18, "range": "0.10 eV, 80% of their mean size (0.08 eV without RPBE)"}, "clean": {"rev-vdW-DF2": 0.12, "r²SCAN+rVV10": 0.12, "optB88-vdW": 0.13, "RPBE": 0.14}}, "top_above_the_free_molecule_eV": {"covered": {"r²SCAN+rVV10": -1.73, "optB88-vdW": -1.53, "RPBE": 0.04, "signs": "differ, but only by RPBE's"}, "clean": {"rev-vdW-DF2": -1.48, "r²SCAN+rVV10": -1.71, "optB88-vdW": -1.4, "RPBE": -0.62}}, "rise_of_the_top_from_the_clean_face_eV": {"optB88-vdW": -0.13, "RPBE": 0.66, "signs": "differ, but only by RPBE's"}, "entrance": "PET-MAD pressed the molecule through the layer onto the slab and lifted it off in several ways, and DFT relaxed only the highest point of the lowest one or two, with the height of its centre held and springs that keep its bonds from stretching far, which can raise it. A point whose layer then moved by over 0.8 Å is passed over, so the easiest way in may be lower. It lay 3.3 Å from the slab, and at -0.32 eV against the free molecule in rev-vdW-DF2. So no clear barrier over the gas was seen, but the potential may hide one further in. The layer moved by up to 0.6 Å in that relaxation, so a point further in may lie higher.", "rates": {"about": "By transition-state theory, at kT/h over the highest in free energy of the top and the two sides, with no tunnelling, diffusion or count of equivalent paths. Where two fragments meet, a constant is per site, and is to be multiplied by both coverages. The adsorbate's atoms vibrate harmonically on a rigid slab, with imaginary modes and those under 50 cm⁻¹ raised to that, which understates the entropy of what is loosely bound. They leave out the layer's own vibrations and the entropy of its arrangements. The products apart have no energy here, so no rise to them is counted.", "°C": [200, 300, 400], "forward": {"rev-vdW-DF2_zero_point_change_to_the_top_eV": -0.04, "rev-vdW-DF2_prefactor_over_the_top_at_300_°C_per_s": "3.3e+12", "log10_rate_constant_per_s": {"rev-vdW-DF2": [12.0, 12.1, 12.2], "r²SCAN+rVV10": [11.1, 11.4, 11.6], "optB88-vdW": [12.0, 12.1, 12.2], "RPBE": [10.9, 11.2, 11.4], "range": [1.1, 0.9, 0.8], "range_without_RPBE": [0.9, 0.7, 0.6]}}, "from_the_gas": {"about": "Of an ideal gas that is trapped at every collision, and then either leaves or takes this step, on 15 sites a nm². It assumes a free way to where the path begins, which may be a ready hole in the layer, so the real chance may be orders of magnitude lower.", "collisions_per_site_and_s_at_10_Pa": [8600.0, 7800.0, 7200.0], "log10_chance_per_collision_if_the_way_in_is_free": {"rev-vdW-DF2": [0.0, 0.0, 0.0], "r²SCAN+rVV10": [0.0, 0.0, 0.0], "optB88-vdW": [0.0, 0.0, 0.0], "RPBE": [-6.7, -6.4, -6.2], "range": [6.7, 6.4, 6.2], "range_without_RPBE": [0.0, 0.0, 0.0]}}}, "in_rev-vdW-DF2": {"apart": {"AlH3(N(CH3)3)*": "Al to 2 Al and 1 Ta; H to 1 Ta; H to 1 Al; Al to a spectator's Cl"}, "along_the_path": {"before": {"eV_against_the_top_on_the_structures_mesh": -0.02, "parting_Al1–H16_Å": 1.95, "bonded": "Al to 2 Al and 1 Ta; H to 1 Al (×2); H to 1 Ta"}, "top": {"eV_against_the_top_on_the_structures_mesh": 0.0, "parting_Al1–H16_Å": 2.29, "bonded": "Al to 2 Al and 1 Ta; H to 1 Al (×2); H to 1 Ta"}, "after": {"eV_against_the_top_on_the_structures_mesh": -0.06, "parting_Al1–H16_Å": 2.89, "bonded": "Al to 2 Al and 1 Ta; H to 1 Al (×2); H to 1 Al and 1 Ta"}}, "at_the_top": {"bonds_to_the_slab_Å": {"Al1–Al(s)": [2.66, 2.66], "Al1–Ta(s)": [2.77], "H15–Al(s)": [1.85], "H16–Ta(s)": [1.85], "H17–Al(s)": [1.72]}, "own_bonds_Å": {"Al1–N6": 2.12, "C2–N6": 1.49, "N6–C7": 1.5, "N6–C11": 1.49, "Al1–H15": 1.72, "Al1–H17": 1.74}, "bader_charge_e": -0.48, "bader_charges_e": {"Al1": 1.66, "C2": 0.28, "N6": -1.13, "C7": 0.27, "C11": 0.26}, "work_function_eV": {"the_layer_alone": 5.32, "with_it": 4.33}, "wavenumbers_cm-1": "373i 83 103 116 139 154 200 246 267 300 317 325 342 345 424 430 521 530 711 798 957 967 1034 1036 1091 1093 1212 1217 1219 1269 1358 1392 1397 1427 1431 1433 1438 1453 1458 1462 1470 1564 2937 2940 2945 3031 3034 3035 3075 3078 3090", "to_the_nearest_spectators_Å": ["H14–Cl(l) 2.50", "H4–Cl(l) 2.77", "H3–Cl(l) 2.78"], "structure_Å": "Al1 0.00 0.00 0.53; C2 1.48 -0.56 3.18; H3 1.62 -1.60 2.88; H4 2.31 0.05 2.80; H5 1.46 -0.49 4.28; N6 0.19 -0.04 2.64; C7 -0.93 -0.88 3.17; H8 -0.88 -0.86 4.28; H9 -1.89 -0.48 2.83; H10 -0.82 -1.92 2.82; C11 0.01 1.33 3.20; H12 -0.01 1.26 4.30; H13 -0.94 1.76 2.85; H14 0.84 1.97 2.89; H15 -1.26 -1.16 0.60; H16 1.67 0.83 -0.80; H17 -0.48 1.66 0.73; Ta(s) 0.76 -0.09 -2.12; Al(s) -0.56 2.17 -0.91; Al(s) -0.64 -2.23 -0.78; Cl(l) 1.27 4.13 1.70; Cl(l) 3.75 1.83 1.24; Cl(l) 3.76 -1.79 1.12"}}, "notes": ["On the clean face, the saddle's mode hardly changes the reacting Al–H distance, so it's mainly another motion, such as a turn, a slide or an approach to the slab.", "Where a top lies below the reactants or the products, the barrier is only the rise to the higher of those."], "doubts": ["Some of these results are doubtful; see the notes after them."], "notes_on_the_results": {"doubts": ["AlH3(N(CH3)3)*, with the layer, moves an atom of the slab by about 1.68 Å, so it doesn't simply lie on the face as that was cut.", "In rev-vdW-DF2 1 of 6 starts of AlH3(N(CH3)3)* didn't stay as they were. The lowest of those moved an atom of the surface by 2.5 Å, 0.00 eV below the given state, which may be short-lived.", "The top, with the layer, moves an atom of the slab by about 1.71 Å, so it doesn't simply lie on the face as that was cut."]}, "run_times": ["a search for a fragment's layers with the learned potential PET-MAD (108 atoms): 2,797 s on 16 vCPUs (AMD EPYC).", "anneals by molecular dynamics, and relaxations with a learned potential, and not DFT (94 atoms): 126 s on one shared H100.", "relaxations with a learned potential, and not DFT (94 atoms): 1 s on one shared H100.", "rev-vdW-DF2 relaxation of a slab in our DFT code, 5 runs (94 atoms): 97 to 161 s each on 16 vCPUs (AMD EPYC).", "rev-vdW-DF2 single point on a slab in our DFT code, with a search for lower electronic states, 4 runs (94 to 111 atoms): 23 to 540 s each on 16 vCPUs (AMD EPYC, Intel Xeon).", "a search for a fragment's poses with the learned potential PET-MAD (101 atoms): 1,610 s on 16 vCPUs (AMD EPYC).", "a search for a step's saddles with the learned potential PET-MAD, 2 runs (101 to 111 atoms): 925 to 1,344 s each on 16 vCPUs (AMD EPYC).", "a search for a fragment's poses among spectators with the learned potential PET-MAD (111 atoms): 1,826 s on 16 vCPUs (AMD EPYC).", "rev-vdW-DF2 search for a saddle and its ends in our DFT code, with the learned potential PET-MAD choosing the steps (111 atoms): 1,194 s on 16 vCPUs (AMD EPYC).", "r²SCAN+rVV10 single point on a slab in our DFT code, with a search for lower electronic states, 2 runs (94 to 111 atoms): 199 to 404 s each on 16 vCPUs (AMD EPYC, Intel Xeon).", "optB88-vdW single point on a slab in our DFT code, with a search for lower electronic states, 2 runs (94 to 111 atoms): 176 to 201 s each on 16 vCPUs (Intel Xeon).", "RPBE single point on a slab in our DFT code, with a search for lower electronic states, 2 runs (94 to 111 atoms): 34 to 115 s each on 16 vCPUs (AMD EPYC, Intel Xeon).", "rev-vdW-DF2 force constants of an adsorbate by finite differences in our DFT code, 3 runs (111 atoms): 431 to 1,612 s each on 16 vCPUs (AMD EPYC, Intel Xeon)."]}